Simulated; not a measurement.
{"formula": "Ba(OH)2·H2O", "space_group": "Pmc2_1", "property": "electric field gradients and quadrupole couplings", "method": {"name": "r²SCAN+rVV10", "program": "dft", "known_error": "In our tests on 74 crystals, 83 quadrupole couplings of various elements lay typically 10% from the measured ones, and within 25% four times in five, though small ones can be far off."}, "notes": ["The gradients are for atoms at rest. Vzz is the tensor's principal value of largest size. A coupling is the size of eQVzz/h, for the isotope's tabulated quadrupole moment Q (Stone, IAEA, INDC(NDS)-0833, 2021). A site's number counts its element's sites in the structure's order.", "Our tests had no ²H. Where water or a CH₃, NH₃ or NH₄ group turns, a measured coupling is an average, and can be far smaller.", "The remaining notes are on the crystal's structure and ground state.", "A crystal with this formula and space group has been made, but this one began from another, predicted structure, and needn't have the same arrangement of atoms.", "The gap in r²SCAN+rVV10 is typically 20 to 30% too narrow, by our tests."], "caution": "Some of these results are doubtful; see the notes after them.", "structure": {"cell": {"a": 3.974, "b": 6.872, "c": 5.82}, "sites": [["Ba", "2a", 0, 0.1813, 0], ["O", "2a", 0, 0.2771, 0.5017], ["O", "2b", 0.5, 0.0128, 0.7416], ["O", "2b", 0.5, 0.4727, 0.9461], ["H", "2b", 0.5, 0.0965, 0.6082], ["H", "2b", 0.5, 0.4788, 0.7795], ["H", "4c", 0.1992, 0.3662, 0.4844]], "relaxed_in": "r²SCAN+rVV10", "starting_structure": "a calculated one from the Alexandria database"}, "values": {"sites": {"Ba": {"Vzz_1e21_V_per_m2": -11.2, "asymmetry": 0.63, "isotope": "137Ba", "quadrupole_coupling_size_MHz": 64.1, "highest_NQR_line_MHz": 34.1}, "O1": {"Vzz_1e21_V_per_m2": -10.4, "asymmetry": 0.92, "Vzz_axis": "at 90° to the line to its nearest atom, an H", "isotope": "17O", "quadrupole_coupling_size_MHz": 6.46, "highest_NQR_line_MHz": 1.73}, "O2": {"Vzz_1e21_V_per_m2": 13.2, "asymmetry": 0.04, "Vzz_axis": "towards a neighbouring H", "isotope": "17O", "quadrupole_coupling_size_MHz": 8.16, "highest_NQR_line_MHz": 2.45}, "O3": {"Vzz_1e21_V_per_m2": 12.1, "asymmetry": 0.03, "Vzz_axis": "along c (towards a neighbouring H)", "isotope": "17O", "quadrupole_coupling_size_MHz": 7.49, "highest_NQR_line_MHz": 2.25}, "H1": {"Vzz_1e21_V_per_m2": 4.4, "asymmetry": 0.01, "isotope": "2H", "quadrupole_coupling_size_MHz": 0.304, "highest_NQR_line_MHz": 0.229}, "H2": {"Vzz_1e21_V_per_m2": 4.1, "asymmetry": 0.01, "isotope": "2H", "quadrupole_coupling_size_MHz": 0.284, "highest_NQR_line_MHz": 0.213}, "H3": {"Vzz_1e21_V_per_m2": 2.49, "asymmetry": 0.12, "isotope": "2H", "quadrupole_coupling_size_MHz": 0.172, "highest_NQR_line_MHz": 0.134}}}, "ground_state": {"method": "r²SCAN+rVV10", "program": "dft", "energy_above_hull_meV_per_atom": 2, "magnetic_order": "none"}, "notes_on_the_results": {"notes": ["By Löwdin's projections, O1's p orbital along the axis of Vzz holds 1.87 electrons, and the two across it 1.58 each on average; O2's p orbital along the axis of Vzz holds 1.47 electrons, and the two across it 1.78 each on average; O3's p orbital along the axis of Vzz holds 1.49 electrons, and the two across it 1.79 each on average. These counts move charge from anions to cations, so they compare only between sites with like neighbours, and to about 0.03 electron. In our tests such counts followed large changes of a gradient, but not always those of about 10%.", "Where the asymmetry is near 1, Vzz's sign and axis say little."]}, "run_times": {"this_property": ["r²SCAN+rVV10 single point with electric field gradients (16 atoms, 224 k-points): 20 s on 4 vCPUs (Intel Xeon).", "r²SCAN+rVV10 single point (16 atoms, 224 k-points): 30 s on 4 vCPUs (Intel Xeon).", "Together these used 3.3 vCPU-minutes."]}}